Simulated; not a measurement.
{"material": "amorphous SiO₂/largely crystalline HfO₂ with an oxide layer of 50% La and 50% Na, at 10.9×10¹⁴ cations/cm²", "family": "thinner and thicker dipole layers between amorphous silica and largely crystalline hafnia", "design": {"dopant": "Na", "codopant": "La", "share": 50, "cations": 12}, "added_cations_1e14_per_cm2": {"La": 5.44, "Na": 5.44}, "method": "Learned potentials made this structure. NEP89 quenched the two films, and PET-MAD relaxed them, and then, with every mass set to 25 u, melted the middle of the stack at 5000 K, held it at 3200 K for 4.5 ps, cooled it to 1400 K in 9 ps and then to 100 K, and relaxed it. r²SCAN at 500 eV (PAW, Γ point, dipole correction) then relaxed it for up to 12 steps, towards 0.12 eV/Å. Atoms tagged 0 stayed where the potentials put them, and those tagged 2 moved as one body. The undoped stacks' and crystalline oxides' values were calculated beforehand in the DFT code, with the same PAW files. A threshold shift is the vacuum step of a blank, which is the same stack with a layer of HfO₂, less this stack's. The blank's layer has as many cations as this one. What HSE06 adds to the blank is taken from a blank with eight. No cell was tested for whether bonds still join the silica to the hafnia.", "check_against_measurements": "At this dose the method failed its check. With La, Al and Y, mean shifts from the blank were 0.37 V off, where predicting no shift gives 0.29, though the three came out in the measured order. From the stack with no layer, which wasn't the check's zero, they were 0.20 V off. The measured values were interpolated or scaled from other doses, and the other elements and quantities are unchecked at this one. Measured with La alone, in other stacks: −55 mV for each 10¹⁴/cm² (Suarez-Segovia et al., IEEE Electron Device Letters), and −0.35 V from a cap of unknown dose (Sato et al., VLSI Symposium 2008). No measured shift was compared for Na.", "limits": "There is no silicon channel, gate metal or fixed charge, and the layer was put at the interface by hand. The potentials have no explicit long-range electrostatics. PET-MAD's energies favour large dipoles more than r²SCAN's do, so it probably exaggerates differences between layers. The slab's free faces can set its gap. The melt's height is fixed by an assumed volume for each oxide, which the added thickness mostly repeats.", "note": "This is one small glass. Its step scatters from glass to glass by 0.6 to 1.2 V, depending on the layer, so only the mean of many is a prediction. A state's shares are as the DFT code divides it among the atoms, and another division would give other shares.", "zero_of_the_shifts": "The blank only adds HfO₂ to HfO₂, which should shift nothing, yet its vacuum step lies 0.41 ± 0.05 V from that of the stack with no layer, for an unknown cause. So the zero of these shifts is unsure by about that much, and those from the blank were mostly more negative than the measured ones.", "threshold_shift_of_all_cells_V": {"mean": -1.613, "standard_error": 0.081, "cells": 126, "mean_from_the_stack_with_no_layer": -1.198}, "r2SCAN": {"vacuum_step_hafnia_less_silica_eV": 1.432, "slab_gap_eV": 2.825, "highest_filled_state_shares": {"O": 0.95, "Si": 0.0, "Hf": 0.04, "La": 0.0, "Na": 0.0}, "lowest_empty_state_shares": {"O": 0.65, "Si": 0.28, "Hf": 0.0, "La": 0.0, "Na": 0.07}, "threshold_shift_V": -2.996, "largest_force_left_eV_per_angstrom": 0.482, "dopants": {"La": {"effective_coordination_number": 5.43, "oxygen_bond_angstrom": 2.428, "share_of_its_oxygens_on_Si": 0.44, "share_of_its_oxygens_on_Hf": 0.52}, "Na": {"effective_coordination_number": 4.62, "oxygen_bond_angstrom": 2.398, "share_of_its_oxygens_on_Si": 0.77, "share_of_its_oxygens_on_Hf": 0.23}}, "Si_O_Si_bridges": 43, "oxygens_on_one_Si": 11, "O_O_bonds": 0}, "structure_from_the_learned_potentials": {"cell_angstrom": [10.5, 10.5, 30.0], "elements": "O O O O O O Si O O O O O Si Si O O Si O O Si O O Si Si O O O Si O Si Si O O O O O Si O O O Si O O Si Si Si O Si Si Si Si Si O O Si Si O O O O O Si O O Si O O O O O O O Hf O Hf Hf O Hf Hf Hf O Hf O O O O O O O Hf Hf O Hf Hf O O O O Hf O O O Hf O O O O Hf O O O O O Hf O O O Hf Hf Hf O Hf O O O Hf Hf O O O O O O O O O O Hf Hf O O O Hf O O La O O O O O O O Na O O O La O Na La La La Na Na Na La Na", "tags": "110111010000111101000011111101010110011010100010111110011111100110000001211121212222122121212111212211212112111221112111122221221122122221211122111111111111111111111111", "positions_angstrom": [[9.411, 1.73, 12.258], [5.319, 1.859, 9.342], [5.738, 10.232, 6.259], [5.735, 8.826, 13.273], [3.735, 2.33, 11.114], [7.111, 1.116, 11.171], [6.43, 6.566, 7.487], [9.21, 5.167, 12.945], [1.25, 0.537, 7.372], [0.655, 1.933, 5.252], [3.642, 8.702, 6.697], [6.142, 5.999, 9.009], [5.233, 5.389, 15.509], [4.78, 6.218, 9.85], [10.058, 1.311, 9.065], [4.133, 8.806, 15.47], [0.728, 7.141, 7.888], [2.284, 1.915, 9.293], [9.621, 7.134, 5.342], [8.644, 1.46, 8.226], [10.139, 5.967, 7.646], [3.02, 0.403, 5.579], [4.398, 3.759, 11.173], [9.436, 6.714, 13.147], [5.057, 1.089, 17.338], [8.024, 7.514, 13.499], [1.454, 5.93, 11.665], [4.674, 6.094, 12.795], [0.461, 9.756, 5.146], [4.224, 8.706, 13.901], [0.999, 1.764, 8.409], [4.013, 4.801, 9.943], [2.16, 6.698, 7.236], [0.904, 7.434, 9.455], [6.077, 3.584, 11.117], [4.944, 6.432, 6.773], [1.363, 0.512, 5.756], [7.788, 2.542, 9.117], [0.103, 7.076, 14.202], [7.773, 0.113, 8.0], [3.796, 1.291, 9.67], [8.379, 9.39, 5.83], [5.784, 3.884, 15.952], [7.14, 9.61, 6.887], [4.124, 10.233, 6.637], [3.674, 7.267, 7.408], [3.29, 9.836, 13.2], [10.28, 2.947, 6.237], [0.908, 7.296, 11.121], [7.272, 8.918, 13.801], [2.464, 10.08, 11.842], [6.59, 2.299, 10.198], [3.671, 7.228, 13.36], [0.056, 8.493, 7.293], [9.87, 8.713, 5.84], [7.954, 1.064, 12.58], [9.848, 7.52, 11.668], [1.729, 8.672, 11.466], [5.764, 5.729, 13.937], [7.329, 9.42, 15.299], [0.13, 0.895, 14.447], [9.252, 5.818, 6.289], [8.962, 2.128, 6.775], [5.235, 6.657, 11.35], [0.384, 1.648, 13.058], [9.746, 4.379, 5.646], [3.961, 7.389, 9.003], [6.796, 8.162, 7.55], [7.65, 5.815, 6.695], [4.055, 0.388, 8.13], [0.745, 3.134, 7.552], [3.423, 10.416, 10.565], [5.265, 6.778, 23.323], [8.873, 6.117, 17.316], [5.273, 0.615, 19.399], [7.57, 4.7, 16.972], [5.264, 2.894, 24.797], [8.903, 5.829, 19.545], [3.514, 4.19, 24.427], [3.551, 8.396, 20.701], [1.765, 2.894, 24.799], [7.016, 9.441, 24.424], [0.015, 0.411, 23.038], [7.014, 2.94, 22.842], [3.524, 9.86, 19.101], [5.267, 8.146, 24.794], [5.264, 0.086, 24.849], [1.895, 0.63, 17.405], [3.513, 2.939, 22.842], [3.578, 3.321, 20.747], [3.515, 9.44, 24.424], [8.749, 0.326, 17.334], [7.012, 4.19, 24.426], [0.007, 3.195, 20.733], [6.937, 9.742, 18.971], [1.792, 4.352, 21.056], [3.515, 0.412, 23.035], [8.808, 1.783, 21.148], [8.763, 6.776, 23.324], [0.018, 8.19, 22.838], [1.804, 7.026, 21.212], [7.327, 4.447, 18.867], [0.015, 9.438, 24.426], [10.49, 1.875, 19.14], [3.516, 5.663, 23.037], [3.228, 4.52, 18.916], [1.81, 9.562, 20.952], [1.764, 6.776, 23.322], [7.039, 1.8, 19.198], [8.835, 7.033, 21.214], [3.646, 5.383, 15.591], [8.765, 8.145, 24.795], [8.764, 0.087, 24.854], [6.997, 3.209, 20.692], [1.67, 1.81, 21.181], [3.092, 7.307, 18.953], [0.016, 2.938, 22.844], [8.755, 0.52, 19.429], [0.023, 8.484, 20.739], [1.724, 0.58, 19.54], [5.252, 9.62, 20.86], [5.266, 1.527, 23.324], [3.516, 8.189, 22.84], [1.764, 5.336, 24.85], [5.264, 5.336, 24.851], [6.914, 8.408, 20.723], [1.765, 1.526, 23.326], [8.766, 2.895, 24.799], [5.215, 7.137, 21.162], [5.313, 4.277, 20.727], [8.761, 5.336, 24.853], [7.013, 5.662, 23.037], [6.204, 6.294, 16.46], [7.018, 8.191, 22.839], [1.764, 8.144, 24.793], [7.017, 0.414, 23.036], [1.766, 0.085, 24.852], [1.738, 5.778, 19.589], [0.014, 4.19, 24.428], [0.061, 9.842, 19.168], [5.292, 1.785, 21.155], [8.702, 9.538, 20.847], [8.767, 1.527, 23.327], [0.012, 5.662, 23.039], [7.182, 1.733, 13.781], [2.735, 8.958, 17.214], [1.268, 0.617, 12.097], [0.073, 7.13, 19.229], [8.749, 4.328, 20.958], [8.12, 9.922, 12.782], [0.082, 4.597, 19.171], [8.491, 3.145, 16.229], [3.982, 4.632, 12.505], [7.366, 3.995, 13.391], [1.585, 3.529, 15.967], [7.277, 7.16, 19.176], [1.015, 3.106, 13.051], [1.574, 5.038, 14.204], [3.477, 1.91, 19.304], [5.222, 5.907, 19.185], [0.028, 1.925, 16.599], [6.949, 1.284, 16.143], [3.496, 3.004, 17.129], [10.442, 4.138, 11.349], [2.252, 9.388, 8.95], [0.021, 9.312, 13.659], [7.962, 8.3, 17.283], [7.855, 8.526, 10.874]]}, "structure_after_r2SCAN": {"cell_angstrom": [10.5, 10.5, 30.0], "elements": "O O O O O O Si O O O O O Si Si O O Si O O Si O O Si Si O O O Si O Si Si O O O O O Si O O O Si O O Si Si Si O Si Si Si Si Si O O Si Si O O O O O Si O O Si O O O O O O O Hf O Hf Hf O Hf Hf Hf O Hf O O O O O O O Hf Hf O Hf Hf O O O O Hf O O O Hf O O O O Hf O O O O O Hf O O O Hf Hf Hf O Hf O O O Hf Hf O O O O O O O O O O Hf Hf O O O Hf O O La O O O O O O O Na O O O La O Na La La La Na Na Na La Na", "tags": "110111010000111101000011111101010110011010100010111110011111100110000001211121212222122121212111212211212112111221112111122221221122122221211122111111111111111111111111", "positions_angstrom": [[9.7, 1.849, 12.486], [5.483, 1.467, 9.581], [5.738, 10.232, 6.259], [6.119, 8.856, 13.434], [3.755, 2.391, 11.034], [7.42, 1.262, 11.364], [6.43, 6.566, 7.487], [9.636, 5.301, 13.307], [1.25, 0.537, 7.372], [0.655, 1.933, 5.252], [3.642, 8.702, 6.697], [6.142, 5.999, 9.009], [5.547, 5.456, 15.488], [4.804, 6.248, 9.868], [10.062, 1.305, 9.054], [4.394, 8.923, 15.466], [0.728, 7.141, 7.888], [2.3, 1.854, 9.278], [9.621, 7.134, 5.342], [8.644, 1.46, 8.226], [10.139, 5.967, 7.646], [3.02, 0.403, 5.579], [4.46, 3.793, 11.151], [9.762, 6.878, 13.336], [5.178, 1.27, 17.5], [8.386, 7.66, 13.82], [1.61, 5.966, 11.604], [4.939, 6.072, 12.813], [0.461, 9.756, 5.146], [4.547, 8.729, 13.926], [0.999, 1.764, 8.409], [4.019, 4.851, 9.96], [2.16, 6.698, 7.236], [0.904, 7.474, 9.453], [6.101, 3.584, 11.0], [4.944, 6.432, 6.773], [1.363, 0.512, 5.756], [7.782, 2.522, 9.109], [0.544, 7.351, 14.194], [7.773, 0.113, 8.0], [3.844, 1.253, 9.704], [8.379, 9.39, 5.83], [6.048, 4.019, 16.109], [7.14, 9.61, 6.887], [4.124, 10.233, 6.637], [3.674, 7.267, 7.408], [3.65, 9.8, 13.103], [10.28, 2.947, 6.237], [0.987, 7.323, 11.13], [7.605, 9.061, 14.113], [2.615, 10.043, 11.909], [6.694, 2.227, 10.298], [4.004, 7.247, 13.4], [0.056, 8.493, 7.293], [9.87, 8.713, 5.84], [8.231, 1.186, 12.784], [9.954, 7.513, 11.742], [1.812, 8.694, 11.482], [6.081, 5.674, 13.884], [7.66, 9.62, 15.592], [0.454, 1.103, 14.703], [9.252, 5.818, 6.289], [8.962, 2.128, 6.775], [5.386, 6.68, 11.332], [0.689, 1.752, 13.259], [9.746, 4.379, 5.646], [3.961, 7.389, 9.003], [6.796, 8.162, 7.55], [7.65, 5.815, 6.695], [4.055, 0.388, 8.13], [0.745, 3.134, 7.552], [3.44, 10.404, 10.564], [5.514, 7.461, 23.494], [9.155, 6.625, 17.44], [5.539, 1.224, 19.675], [7.861, 5.225, 17.128], [5.513, 3.577, 24.967], [9.132, 6.432, 19.728], [3.763, 4.873, 24.597], [3.787, 9.047, 20.895], [2.014, 3.577, 24.969], [7.265, 10.124, 24.594], [0.264, 1.094, 23.208], [7.263, 3.623, 23.012], [3.758, 10.577, 19.478], [5.516, 8.829, 24.965], [5.513, 0.769, 25.019], [2.206, 1.342, 17.612], [3.762, 3.622, 23.012], [3.826, 4.008, 20.905], [3.764, 10.123, 24.594], [8.997, 0.93, 17.518], [7.261, 4.873, 24.597], [0.274, 3.88, 20.906], [7.236, 10.403, 19.192], [2.055, 5.056, 21.198], [3.764, 1.095, 23.205], [9.033, 2.458, 21.313], [9.012, 7.459, 23.495], [0.267, 8.873, 23.008], [2.033, 7.703, 21.344], [7.579, 5.076, 19.039], [0.264, 10.121, 24.596], [10.72, 2.54, 19.312], [3.765, 6.346, 23.208], [3.446, 5.176, 19.027], [1.995, 10.235, 21.159], [2.013, 7.459, 23.492], [7.244, 2.463, 19.312], [9.065, 7.686, 21.374], [3.963, 5.439, 15.503], [9.014, 8.828, 24.966], [9.013, 0.77, 25.024], [7.226, 3.874, 20.857], [1.932, 2.502, 21.333], [3.35, 8.031, 19.09], [0.264, 3.621, 23.015], [8.98, 1.201, 19.674], [0.259, 9.136, 20.918], [1.954, 1.227, 19.75], [5.549, 10.278, 21.097], [5.515, 2.21, 23.494], [3.765, 8.872, 23.01], [2.013, 6.019, 25.02], [5.513, 6.019, 25.021], [7.184, 9.035, 20.889], [2.013, 2.209, 23.496], [9.015, 3.578, 24.969], [5.469, 7.801, 21.296], [5.558, 4.959, 20.877], [9.01, 6.019, 25.023], [7.262, 6.345, 23.207], [6.428, 6.483, 16.369], [7.267, 8.874, 23.009], [2.013, 8.827, 24.964], [7.266, 1.097, 23.206], [2.014, 0.768, 25.022], [1.995, 6.47, 19.708], [0.262, 4.873, 24.598], [0.252, 10.502, 19.331], [5.567, 2.466, 21.343], [8.955, 10.208, 21.064], [9.016, 2.21, 23.498], [0.261, 6.345, 23.209], [7.445, 1.874, 13.969], [3.483, 9.886, 17.352], [1.486, 0.597, 12.35], [0.239, 7.821, 19.338], [8.992, 4.979, 21.147], [8.407, 10.054, 13.037], [0.335, 5.276, 19.36], [8.71, 3.665, 16.252], [4.157, 4.662, 12.514], [8.028, 4.049, 14.052], [1.746, 4.012, 16.133], [7.592, 7.832, 19.272], [1.358, 3.183, 13.167], [1.85, 5.251, 14.234], [3.786, 2.576, 19.483], [5.462, 6.57, 19.293], [0.237, 2.416, 16.746], [7.138, 1.682, 16.365], [3.665, 3.529, 17.299], [10.613, 4.184, 11.576], [2.179, 9.444, 9.001], [0.287, 9.528, 13.869], [8.788, 8.991, 17.667], [7.698, 8.292, 11.392]]}, "run_times": ["melt and quench of 2 cells with the learned potential PET-MAD, 64 runs (168 atoms): 3,001 to 10,819 s each on 4 vCPUs (AMD EPYC, Intel Xeon).", "r²SCAN relaxation, 126 runs (168 atoms): 140 to 1,086 s each on 16 vCPUs (AMD EPYC, Intel Xeon).", "HSE06 single point, 4 runs (168 atoms): 629 to 934 s each on 16 vCPUs (AMD EPYC, Intel Xeon)."]}